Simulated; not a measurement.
{"formula": "K2Sn(NH2)6", "space_group": "R-3", "property": "Seebeck coefficient against doping and temperature", "of": {"carriers": "holes"}, "method": {"name": "Boltzmann equation at a constant relaxation time, on r²SCAN's bands with spin–orbit coupling", "program": "The DFT code and BoltzTraP2 26.3.1", "known_error": "In our only tests with gaps over 1 eV in r²SCAN, on three oxides and TiCoSb, whose gaps reach 2.2 eV, it fell short of all 14 measured coefficients, typically by a third."}, "notes": ["BoltzTraP2 interpolated the bands from 65 k-points that symmetry leaves distinct, and misses further points near the edges by about 1 meV.", "Each mass is that of one parabolic band with as many holes and the same conductivity or Seebeck coefficient.", "The values without an axis are for grains of all orientations side by side.", "While one sign of carrier conducts, the coefficient depends on how the relaxation time changes with energy, and not on its length. The second set of values has scattering in proportion to the density of states, which in doped crystals missed measurements by more, nearly always falling short, and sometimes had the wrong sign.", "Doping only moves the Fermi level in the static crystal's bands, which is crude at 10²¹ per cm³. Phonon drag and polarons are left out, and whether the crystal can be so doped or so heated isn't calculated.", "The remaining notes are on the crystal's structure and ground state.", "The gap in r²SCAN is typically 20 to 30% too narrow, by our tests."], "caution": "Some of these results are doubtful; see the notes after them.", "values": {"net_doping_per_cm3": [1e+18, 1e+19, 1e+20, 1e+21], "seebeck_coefficient_microvolt_per_K": {"300 K": [780, 582, 383, 185], "600 K": [816, 617, 419, 217], "900 K": [838, 640, 441, 241]}, "seebeck_coefficient_with_scattering_by_density_of_states_microvolt_per_K": {"300 K": [738, 540, 343, 152], "600 K": [800, 602, 404, 206], "900 K": [856, 658, 460, 265]}, "seebeck_coefficient_by_axis_microvolt_per_K": {"a": {"300 K": [787, 589, 390, 194], "600 K": [822, 624, 425, 224], "900 K": [836, 638, 439, 238]}, "c": {"300 K": [770, 572, 374, 173], "600 K": [805, 607, 408, 207], "900 K": [842, 643, 445, 246]}}, "conductivity_over_relaxation_time_1e18_per_ohm_m_s": {"300 K": [0.0036, 0.036, 0.36, 3.4], "600 K": [0.0023, 0.023, 0.23, 2.1], "900 K": [0.0016, 0.016, 0.16, 1.5]}, "conductivity_over_relaxation_time_by_axis_1e18_per_ohm_m_s": {"a": {"300 K": [0.0032, 0.032, 0.32, 3.0], "600 K": [0.0021, 0.021, 0.21, 2.0], "900 K": [0.0015, 0.015, 0.15, 1.4]}, "c": {"300 K": [0.0046, 0.046, 0.45, 4.2], "600 K": [0.0026, 0.026, 0.26, 2.4], "900 K": [0.0018, 0.018, 0.18, 1.7]}}, "fermi_level_below_the_valence_band_top_eV": {"300 K": [-0.18, -0.12, -0.06, 0.01], "600 K": [-0.41, -0.29, -0.17, -0.05], "900 K": [-0.66, -0.48, -0.3, -0.11]}, "conductivity_mass_in_electron_masses": {"300 K": [7.7, 7.7, 7.8, 8.3], "600 K": [12, 12, 12, 13], "900 K": [18, 18, 18, 19]}, "seebeck_mass_in_electron_masses": {"300 K": [9.2, 9.2, 9.1, 8.5], "600 K": [6.1, 6.1, 6.0, 5.6], "900 K": [4.8, 4.8, 4.8, 4.5]}, "highest_power_factor_over_relaxation_time_1e10_W_per_m_K2_s": {"300 K": 12, "600 K": 9.9, "900 K": 8.7}, "doping_at_that_power_factor_per_cm3": {"300 K": 1e+21, "600 K": 1e+21, "900 K": 1e+21}, "seebeck_coefficient_at_that_power_factor_microvolt_per_K": {"300 K": 185, "600 K": 217, "900 K": 241}, "gap_of_these_bands_eV": 2.96}, "structure": {"cell": {"a": 6.317, "c": 20.026}, "sites": [["K", "6c", 0, 0, 0.178], ["Sn", "3a", 0, 0, 0], ["N", "18f", 0.003, 0.2795, 0.0657], ["H", "18f", 0.0421, 0.7636, 0.2957], ["H", "18f", 0.0692, 0.5534, 0.2584]], "relaxed_in": "r²SCAN", "starting_structure": "a calculated one from the Materials Project"}, "ground_state": {"method": "r²SCAN", "program": "dft", "energy_above_hull_meV_per_atom": 0, "magnetic_order": "none"}, "notes_on_the_results": {"notes": ["The holes are so heavy that they may hop rather than move in bands, which the calculation assumes.", "The bands have a gap of 2.96 eV, against a gap of 2.96 eV without spin–orbit coupling.", "Within 0.3 eV of their top, the valence bands have maxima at Γ (one valley, shared by 2 bands).", "The highest power factor is sought among the dopings of 10¹⁷ to 10²¹ per cm³ that give the coefficient the carriers' own sign, and leave the Fermi level within 0.5 eV of the gap. At 300, 600 and 900 K it is still rising at one of those limits."]}, "run_times": {"this_property": ["r²SCAN+SOC single point with band energies, 3 runs (21 atoms, 50 k-points): from 8 s (bands at 15 k-points) to 13 s (bands at 39 k-points) on 16 vCPUs (AMD EPYC), summing to 31 s.", "BoltzTraP2, band interpolation and Boltzmann transport (21 atoms, 6 bands, 65 irreducible k-points): 7 s on 4 vCPUs (AMD EPYC).", "BoltzTraP2, band interpolation and search for valleys (21 atoms, 6 bands, 65 irreducible k-points): 4 s on 4 vCPUs (AMD EPYC).", "Together these used 9.0 vCPU-minutes."]}}